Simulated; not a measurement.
{"material": "K(110) on RuSi(110) (caesium chloride structure)", "family": "metal films on silicides and a germanide", "design": {"metal": "K(110)", "substrate": "RuSi(110)"}, "interface": "K(110) on RuSi(110) (caesium chloride structure)", "metal_structure": "bcc", "model": "A clean film on a clean face, at 0 K. It is strained to a common cell with at least six of its atoms to a layer, and never to a smaller one or a multiple of that, even where the two lattices match, so it usually meets the face at many different sites. The work of adhesion is the work to part them, or twice the metal's surface energy if that is less. The contact angle follows from it by the Young–Dupré equation.", "method": "r²SCAN+rVV10 with PAW at 450 eV, in the DFT code. The learned potential PET-MAD searched for the face's reconstruction and the film's placing, and DFT relaxed the lowest that it found, with the ceramic's lower half held and the film's outer layers rigid. There is no dipole correction. Each material's crystal and surface energy, and an insulator's band edges, were calculated once beforehand, and aren't among this design's timed runs.", "check_against_measurements": {"summary": "No measurement of wetting was found for these crystals, so the values are unchecked. On insulating oxides and halides, the same method's changes were 0.73 J/m² off, against 0.84 for predicting none.", "properties": {}}, "known_limit": "The work to part is the strained film's, while the metal's surface energy is the unstrained one. The contact angle, the cap on the work of adhesion and any interface energy therefore mix the two, and may be biased where the strain changes the film's area by over 5%, as it does in this cell. The size of that bias wasn't calculated.", "work_of_adhesion_J_per_m2": 0.26, "work_to_part_J_per_m2": 1.25, "work_to_part_before_sides_relax_J_per_m2": 1.26, "work_to_part_by_PET_MAD_J_per_m2": 0.99, "given_back_as_sides_relax_J_per_m2": {"film": 0.01, "ceramic": 0.01}, "contact_angle_degrees": 0, "metal_surface_energy_J_per_m2": 0.13, "ceramic_surface_energy_mean_of_both_faces_J_per_m2": 2.08, "first_layer_above_highest_ceramic_atom_angstrom": 2.88, "first_layer_to_nearest_ceramic_atom": {"K–Si": {"least_angstrom": 3.49, "mean_angstrom": 3.58, "film_atoms": 7, "film_atoms_near_the_least": 7, "near_means_within_angstrom": 0.35}, "K–Ru": {"least_angstrom": 3.08, "mean_angstrom": 3.18, "film_atoms": 7, "film_atoms_near_the_least": 7, "near_means_within_angstrom": 0.35}}, "in_the_top_angstrom_of_a_cell_of_the_bare_face": "1 Si and 1 Ru", "area_angstrom2": 131.6, "film_principal_strains": [0.0006, -0.0549], "angle_as_laid_between_film_shortest_in_plane_bond_and_face_shortest_repeat_degrees": 0.0, "k_mesh": [5, 1, 1], "crystals": ["RuSi is indexed in Pm-3m, with a = 2.908 Å, as DFT relaxed it. It started from the Materials Project's entry mp-381, which PET-MAD relaxed first."], "structure_relaxed_by_PET_MAD": {"cell_angstrom": [[-4.113, 2.908, 0.0], [-16.451, -20.357, 0.0], [0.0, 0.0, 31.94]], "elements": ["Si", "Si", "Si", "Si", "Si", "Si", "Si", "Si", "Si", "Si", "Si", "Ru", "Ru", "Ru", "Ru", "Ru", "Ru", "Ru", "Ru", "Ru", "Ru", "Ru", "Si", "Si", "Si", "Si", "Si", "Si", "Si", "Si", "Si", "Si", "Si", "Ru", "Ru", "Ru", "Ru", "Ru", "Ru", "Ru", "Ru", "Ru", "Ru", "Ru", "Si", "Si", "Si", "Si", "Si", "Si", "Si", "Si", "Si", "Si", "Si", "Ru", "Ru", "Ru", "Ru", "Ru", "Ru", "Ru", "Ru", "Ru", "Ru", "Ru", "Si", "Si", "Si", "Si", "Si", "Si", "Si", "Si", "Si", "Si", "Si", "Ru", "Ru", "Ru", "Ru", "Ru", "Ru", "Ru", "Ru", "Ru", "Ru", "Ru", "K", "K", "K", "K", "K", "K", "K", "K", "K", "K", "K", "K", "K", "K", "K", "K", "K", "K", "K", "K", "K", "K", "K", "K", "K", "K", "K", "K"], "positions_angstrom": [[-18.504, -15.991, 5.5], [-14.392, -13.083, 5.5], [-14.392, -15.991, 5.5], [-14.392, -10.175, 5.5], [-10.279, -7.267, 5.5], [-10.279, -10.175, 5.5], [-6.166, -7.267, 5.5], [-6.166, -1.45, 5.5], [-6.166, -4.359, 5.5], [-18.504, -18.899, 5.5], [-2.054, -1.45, 5.5], [-16.45, -17.45, 5.63], [-12.337, -14.542, 5.63], [-16.45, -14.542, 5.63], [-12.337, -11.634, 5.63], [-8.225, -8.726, 5.63], [-12.337, -8.726, 5.63], [-8.225, -5.818, 5.63], [-4.112, -2.909, 5.63], [-8.225, -2.909, 5.63], [-4.112, 2.907, 5.63], [-4.112, -0.001, 5.63], [-16.451, -15.995, 7.602], [-12.338, -13.086, 7.602], [-16.451, -13.086, 7.602], [-12.338, -10.178, 7.602], [-8.225, -7.27, 7.602], [-8.225, -10.178, 7.602], [-8.225, -4.362, 7.602], [-4.113, -1.454, 7.602], [-4.113, -4.362, 7.602], [-16.451, -18.903, 7.602], [-4.113, 1.454, 7.602], [-18.507, -17.449, 7.602], [-14.394, -14.541, 7.602], [-14.394, -17.449, 7.602], [-14.394, -11.632, 7.602], [-10.282, -8.724, 7.602], [-10.282, -11.632, 7.602], [-10.282, -5.816, 7.602], [-6.169, -2.908, 7.602], [-6.169, -5.816, 7.602], [-2.056, 0.0, 7.602], [-6.169, 0.0, 7.602], [-18.511, -15.982, 9.695], [-14.399, -13.081, 9.671], [-14.391, -16.006, 9.695], [-14.394, -10.175, 9.711], [-10.288, -7.261, 9.676], [-10.278, -10.19, 9.684], [-6.169, -7.268, 9.714], [-6.176, -1.442, 9.681], [-6.167, -4.372, 9.678], [-2.056, 1.447, 9.675], [-2.055, -1.453, 9.71], [-16.444, -17.446, 9.619], [-12.335, -14.537, 9.608], [-16.459, -14.54, 9.614], [-12.334, -11.63, 9.624], [-8.22, -8.72, 9.611], [-12.348, -8.725, 9.611], [-8.224, -5.814, 9.627], [-4.107, -2.903, 9.612], [-8.235, -2.908, 9.609], [-0.006, 0.001, 9.607], [-4.114, 0.002, 9.624], [-16.454, -16.001, 11.738], [-12.344, -13.074, 11.757], [-16.457, -13.075, 11.783], [-12.338, -10.188, 11.753], [-8.232, -7.262, 11.752], [-12.344, -7.255, 11.785], [-8.224, -4.369, 11.766], [-4.12, -1.448, 11.748], [-4.119, -4.341, 11.778], [-16.454, -18.884, 11.775], [-4.113, 1.451, 11.77], [-18.52, -17.455, 11.603], [-14.393, -14.531, 11.601], [-14.388, -17.448, 11.656], [-14.406, -11.65, 11.628], [-10.287, -8.722, 11.593], [-10.27, -11.622, 11.652], [-10.292, -5.83, 11.639], [-6.177, -2.906, 11.593], [-6.155, -5.798, 11.645], [-2.043, 0.02, 11.634], [-6.177, -0.007, 11.646], [-14.51, -10.524, 14.658], [-14.598, -5.94, 14.648], [-10.396, -4.352, 14.67], [-18.62, -16.919, 14.652], [-18.783, -12.143, 14.643], [-22.79, -23.091, 14.653], [-22.694, -18.576, 14.668], [-17.237, -9.806, 18.812], [-13.13, -8.139, 18.828], [-9.007, -6.497, 18.806], [-21.33, -16.07, 18.792], [-17.267, -14.386, 18.813], [-25.452, -22.297, 18.823], [-21.319, -20.647, 18.804], [-15.172, -11.132, 22.691], [-15.172, -6.562, 22.691], [-11.059, -4.9, 22.691], [-19.285, -17.363, 22.691], [-19.285, -12.794, 22.691], [-23.397, -23.595, 22.691], [-23.397, -19.025, 22.691], [-17.228, -9.678, 26.44], [-13.116, -8.016, 26.44], [-9.003, -6.354, 26.44], [-21.341, -15.909, 26.44], [-17.228, -14.248, 26.44], [-25.454, -22.141, 26.44], [-21.341, -20.479, 26.44]]}, "structure_relaxed_by_DFT": {"cell_angstrom": [[-4.113, 2.908, 0.0], [-16.451, -20.357, 0.0], [0.0, 0.0, 31.94]], "elements": ["Si", "Si", "Si", "Si", "Si", "Si", "Si", "Si", "Si", "Si", "Si", "Ru", "Ru", "Ru", "Ru", "Ru", "Ru", "Ru", "Ru", "Ru", "Ru", "Ru", "Si", "Si", "Si", "Si", "Si", "Si", "Si", "Si", "Si", "Si", "Si", "Ru", "Ru", "Ru", "Ru", "Ru", "Ru", "Ru", "Ru", "Ru", "Ru", "Ru", "Si", "Si", "Si", "Si", "Si", "Si", "Si", "Si", "Si", "Si", "Si", "Ru", "Ru", "Ru", "Ru", "Ru", "Ru", "Ru", "Ru", "Ru", "Ru", "Ru", "Si", "Si", "Si", "Si", "Si", "Si", "Si", "Si", "Si", "Si", "Si", "Ru", "Ru", "Ru", "Ru", "Ru", "Ru", "Ru", "Ru", "Ru", "Ru", "Ru", "K", "K", "K", "K", "K", "K", "K", "K", "K", "K", "K", "K", "K", "K", "K", "K", "K", "K", "K", "K", "K", "K", "K", "K", "K", "K", "K", "K"], "positions_angstrom": [[-18.504, -15.991, 5.5], [-14.392, -13.083, 5.5], [-14.392, -15.991, 5.5], [-14.392, -10.175, 5.5], [-10.279, -7.267, 5.5], [-10.279, -10.175, 5.5], [-6.166, -7.267, 5.5], [-6.166, -1.45, 5.5], [-6.166, -4.359, 5.5], [-18.504, -18.899, 5.5], [-2.054, -1.45, 5.5], [-16.45, -17.45, 5.63], [-12.337, -14.542, 5.63], [-16.45, -14.542, 5.63], [-12.337, -11.634, 5.63], [-8.225, -8.726, 5.63], [-12.337, -8.726, 5.63], [-8.225, -5.818, 5.63], [-4.112, -2.909, 5.63], [-8.225, -2.909, 5.63], [-4.112, 2.907, 5.63], [-4.112, -0.001, 5.63], [-16.451, -15.995, 7.602], [-12.338, -13.086, 7.602], [-16.451, -13.086, 7.602], [-12.338, -10.178, 7.602], [-8.225, -7.27, 7.602], [-8.225, -10.178, 7.602], [-8.225, -4.362, 7.602], [-4.113, -1.454, 7.602], [-4.113, -4.362, 7.602], [-16.451, -18.903, 7.602], [-4.113, 1.454, 7.602], [-18.507, -17.449, 7.602], [-14.394, -14.541, 7.602], [-14.394, -17.449, 7.602], [-14.394, -11.632, 7.602], [-10.282, -8.724, 7.602], [-10.282, -11.632, 7.602], [-10.282, -5.816, 7.602], [-6.169, -2.908, 7.602], [-6.169, -5.816, 7.602], [-2.056, 0.0, 7.602], [-6.169, 0.0, 7.602], [-18.51, -15.984, 9.679], [-14.396, -13.084, 9.648], [-14.39, -16.002, 9.679], [-14.396, -10.171, 9.685], [-10.284, -7.263, 9.655], [-10.279, -10.186, 9.664], [-6.169, -7.268, 9.69], [-6.172, -1.445, 9.663], [-6.168, -4.369, 9.654], [-2.057, 1.452, 9.648], [-2.055, -1.458, 9.686], [-16.438, -17.446, 9.614], [-12.334, -14.539, 9.601], [-16.462, -14.541, 9.613], [-12.332, -11.63, 9.614], [-8.216, -8.722, 9.605], [-12.351, -8.725, 9.609], [-8.226, -5.814, 9.616], [-4.1, -2.906, 9.608], [-8.236, -2.908, 9.605], [-0.005, 0.001, 9.602], [-4.119, 0.001, 9.614], [-16.455, -15.995, 11.724], [-12.339, -13.085, 11.733], [-16.456, -13.085, 11.768], [-12.345, -10.174, 11.735], [-8.227, -7.273, 11.729], [-12.342, -7.268, 11.77], [-8.232, -4.355, 11.743], [-4.114, -1.457, 11.729], [-4.114, -4.361, 11.763], [-16.451, -18.9, 11.752], [-4.119, 1.458, 11.75], [-18.512, -17.465, 11.59], [-14.391, -14.522, 11.592], [-14.395, -17.447, 11.656], [-14.4, -11.65, 11.607], [-10.281, -8.718, 11.581], [-10.282, -11.617, 11.644], [-10.286, -5.834, 11.629], [-6.17, -2.912, 11.58], [-6.169, -5.795, 11.631], [-2.056, 0.02, 11.61], [-6.172, -0.013, 11.643], [-14.543, -10.533, 14.638], [-14.581, -6.0, 14.657], [-10.403, -4.377, 14.643], [-18.643, -16.782, 14.655], [-18.72, -12.278, 14.654], [-22.766, -23.087, 14.655], [-22.706, -18.576, 14.642], [-17.245, -9.778, 18.768], [-13.133, -8.11, 18.779], [-9.003, -6.466, 18.767], [-21.343, -16.041, 18.762], [-17.241, -14.363, 18.795], [-25.451, -22.268, 18.773], [-21.324, -20.62, 18.772], [-15.164, -11.138, 22.693], [-15.164, -6.568, 22.693], [-11.052, -4.906, 22.693], [-19.277, -17.37, 22.693], [-19.277, -12.8, 22.693], [-23.39, -23.601, 22.693], [-23.39, -19.031, 22.693], [-17.221, -9.684, 26.442], [-13.108, -8.022, 26.442], [-8.996, -6.36, 26.442], [-21.334, -15.916, 26.442], [-17.221, -14.254, 26.442], [-25.446, -22.147, 26.442], [-21.334, -20.486, 26.442]]}, "work_of_adhesion_is_capped": "The calculated work to part is larger than the metal's own work of cohesion, so the work of adhesion is the latter. The work to part is the interface's, and a margin of under about 0.1 J/m² doesn't settle which would break first.", "run_times": ["search of a film's placings with PET-MAD (116 atoms): 72 s on 16 vCPUs (AMD EPYC).", "r²SCAN+rVV10 relaxation of a slab, 5 runs (28 to 116 atoms): 18 to 188 s each on 16 vCPUs (AMD EPYC, Intel Xeon)."]}